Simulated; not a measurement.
{"formula": "Pt2In2O7", "space_group": "Fd-3m", "property": "Seebeck coefficient against doping and temperature", "of": {"carriers": "holes"}, "method": {"name": "Boltzmann equation at a constant relaxation time, on r²SCAN's bands with spin–orbit coupling", "program": "The DFT code and BoltzTraP2 26.3.1", "known_error": "In our only tests with gaps over 1 eV in r²SCAN, on three oxides and TiCoSb, whose gaps reach 2.2 eV, it fell short of all 14 measured coefficients, typically by a third."}, "notes": ["BoltzTraP2 interpolated the bands from 30 k-points that symmetry leaves distinct, and misses further points near the edges by about 2 meV.", "Each mass is that of one parabolic band with as many holes and the same conductivity or Seebeck coefficient.", "While one sign of carrier conducts, the coefficient depends on how the relaxation time changes with energy, and not on its length. The second set of values has scattering in proportion to the density of states, which in doped crystals missed measurements by more, nearly always falling short, and sometimes had the wrong sign.", "Doping only moves the Fermi level in the static crystal's bands, which is crude at 10²¹ per cm³. Phonon drag and polarons are left out, and whether the crystal can be so doped or so heated isn't calculated.", "The remaining notes are on the crystal's structure and ground state.", "In our tests on compounds of Rh, Ir, Pd, Pt or Au with oxygen or a halogen, the gap in r²SCAN was typically 30 to 50% narrower than HSE06's, which may itself be too wide.", "With spin–orbit coupling a gap in r²SCAN is usually too narrow, so it needn't be nearer the real one than the gap without."], "structure": {"origin_choice": 2, "cell": {"a": 9.993}, "sites": [["Pt", "16c", 0, 0, 0], ["In", "16d", 0.5, 0.5, 0.5], ["O", "8b", 0.375, 0.375, 0.375], ["O", "48f", 0.3426, 0.125, 0.125]], "relaxed_in": "r²SCAN", "starting_structure": "a calculated one from the Materials Project"}, "values": {"net_doping_per_cm3": [1e+18, 1e+19, 1e+20, 1e+21], "seebeck_coefficient_microvolt_per_K": {"300 K": [606, 408, 220, 91], "600 K": [723, 525, 330, 160], "900 K": [795, 596, 400, 215]}, "seebeck_coefficient_with_scattering_by_density_of_states_microvolt_per_K": {"300 K": [536, 339, 153, 21], "600 K": [638, 440, 244, 74], "900 K": [707, 509, 312, 129]}, "conductivity_over_relaxation_time_1e18_per_ohm_m_s": {"300 K": [0.01, 0.1, 0.96, 7.2], "600 K": [0.0072, 0.071, 0.7, 5.8], "900 K": [0.0051, 0.051, 0.5, 4.4]}, "fermi_level_below_the_valence_band_top_eV": {"300 K": [-0.12, -0.06, 0.01, 0.12], "600 K": [-0.31, -0.19, -0.07, 0.08], "900 K": [-0.53, -0.35, -0.17, 0.02]}, "conductivity_mass_in_electron_masses": {"300 K": [2.8, 2.8, 2.9, 3.9], "600 K": [3.9, 3.9, 4.0, 4.9], "900 K": [5.5, 5.5, 5.6, 6.3]}, "seebeck_mass_in_electron_masses": {"300 K": [2.4, 2.4, 2.4, 3.2], "600 K": [3.0, 3.0, 3.0, 3.3], "900 K": [3.4, 3.4, 3.5, 3.6]}, "highest_power_factor_over_relaxation_time_1e10_W_per_m_K2_s": {"300 K": 5.9, "600 K": 15, "900 K": 20}, "doping_at_that_power_factor_per_cm3": {"300 K": 1e+21, "600 K": 1e+21, "900 K": 1e+21}, "seebeck_coefficient_at_that_power_factor_microvolt_per_K": {"300 K": 91, "600 K": 160, "900 K": 215}, "with_a_coefficient_of_at_least_100_microvolt_per_K": {"highest_power_factor_over_relaxation_time_1e10_W_per_m_K2_s": {"300 K": 5.7}, "doping_at_that_power_factor_per_cm3": {"300 K": 7e+20}, "seebeck_coefficient_at_that_power_factor_microvolt_per_K": {"300 K": 101}}, "gap_of_these_bands_eV": 2.53}, "ground_state": {"method": "r²SCAN", "program": "dft", "energy_above_hull_meV_per_atom": 0, "magnetic_order": "none"}, "notes_on_the_results": {"notes": ["The bands have a gap of 2.53 eV, against a gap of 2.74 eV without spin–orbit coupling.", "Within 0.3 eV of their top, the valence bands have maxima at Γ (one valley), at X (3 valleys, 0.22 eV lower), at Γ (one valley, shared by 2 bands, 0.25 eV lower) and at Γ (one valley, 0.27 eV lower). Valleys with a barrier of under 15 meV between them count as one.", "The highest power factor is sought among the dopings of 10¹⁷ to 10²¹ per cm³ that give the coefficient the carriers' own sign, and leave the Fermi level within 0.5 eV of the gap. At 300, 600 and 900 K it is still rising at one of those limits. At 300 K its coefficient is under 100 μV/K in size, so the carriers' own conduction of heat would leave a poor thermoelectric."]}, "run_times": {"this_property": ["r²SCAN+SOC single point with band energies, 3 runs (22 atoms, 4×4×4 k-mesh): from 11 s (bands at 16 k-points) to 25 s (bands at 32 k-points) on 16 vCPUs, summing to 47 s.", "BoltzTraP2, band interpolation and Boltzmann transport (22 atoms, 16 bands, 30 irreducible k-points): 9 s on 4 vCPUs (Intel Xeon).", "BoltzTraP2, band interpolation and search for valleys (22 atoms, 16 bands, 30 irreducible k-points): 2 s on 4 vCPUs (Intel Xeon).", "Together these used 13 vCPU-minutes."]}}